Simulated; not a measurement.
{"formula": "BaNi2AsP", "space_group": "I4mm", "property": "Bader charges", "method": {"name": "r²SCAN, with Bader's analysis of the density", "program": "our DFT code", "known_error": "In our tests on over 100 crystals, our DFT code's and VASP's mean charges of an element differed by 0.01 e in the median, and by about 0.3 e at most, in perchlorates, where our DFT code's match a calculation with all the electrons."}, "notes": ["A Bader charge is not an oxidation state: in a salt it's usually smaller, and in an alloy it also counts how the atoms share the space.", "Our own script averages the atoms' charges, and gives any maximum of the density on a bond between two like atoms of a non-metal or metalloid to those atoms.", "Electrons between the atoms, as in an electride, count as an atom's unless the density has a maximum there."], "values": {"mean_charges_e": {"Ba": 1.31, "Ni": 0.09, "As": -0.69, "P": -0.79}, "mean_basin_volumes_Å3": {"Ba": 25.6, "Ni": 12.8, "As": 23.4, "P": 21.3}}, "structure": {"cell": {"a": 3.983, "c": 12.095}, "sites": [["Ba", "2a", 0, 0, 0], ["Ni", "4b", 0, 0.5, 0.2409], ["As", "2a", 0, 0, 0.3423], ["P", "2a", 0, 0, 0.6578]], "relaxed_in": "r²SCAN", "starting_structure": "a calculated one from the Open Quantum Materials Database"}, "ground_state": {"method": "r²SCAN", "program": "our DFT code", "energy_above_hull_meV_per_atom": 66, "magnetic_order": "none"}, "run_times": {"this_property": ["Our DFT code, r²SCAN single point with Bader charges (5 atoms, 972 k-points): 24 s on 4 vCPUs (AMD EPYC)."]}}